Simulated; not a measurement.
{"formula": "SnO2Se2Cl8", "space_group": "C2/c", "property": "electric field gradients and quadrupole couplings", "method": {"name": "r²SCAN+rVV10", "program": "dft", "known_error": "In our tests on 74 crystals, 83 quadrupole couplings of various elements lay typically 10% from the measured ones, and within 25% four times in five, though small ones can be far off."}, "notes": ["The gradients are for atoms at rest. Vzz is the tensor's principal value of largest size. A coupling is the size of eQVzz/h, for the isotope's tabulated quadrupole moment Q (Stone, IAEA, INDC(NDS)-0833, 2021). A site's number counts its element's sites in the structure's order.", "Spin–orbit coupling is left out, which can move the gradients at and beside Sn. In our tests it moved some heavy elements' by next to nothing, and Bi's in Bi₂Se₃ by over half.", "The remaining notes are on the crystal's structure and ground state.", "In a crystal of molecules, the gap in r²SCAN+rVV10 was typically 35 to 45% narrower than by G₀W₀ in our tests."], "values": {"sites": {"Sn": {"Vzz_1e21_V_per_m2": 2.35, "asymmetry": 0.77}, "O": {"Vzz_1e21_V_per_m2": 14.6, "asymmetry": 0.27, "isotope": "17O", "quadrupole_coupling_size_MHz": 9.07, "highest_NQR_line_MHz": 2.68}, "Se": {"Vzz_1e21_V_per_m2": -28.8, "asymmetry": 0.17}, "Cl1": {"Vzz_1e21_V_per_m2": 19.8, "asymmetry": 0.12, "Vzz_axis": "towards a neighbouring Sn", "isotope": "35Cl", "quadrupole_coupling_size_MHz": 39.2, "highest_NQR_line_MHz": 19.6}, "Cl2": {"Vzz_1e21_V_per_m2": 33.7, "asymmetry": 0.05, "Vzz_axis": "towards a neighbouring Se", "isotope": "35Cl", "quadrupole_coupling_size_MHz": 66.6, "highest_NQR_line_MHz": 33.3}, "Cl3": {"Vzz_1e21_V_per_m2": 33.2, "asymmetry": 0.02, "Vzz_axis": "towards a neighbouring Se", "isotope": "35Cl", "quadrupole_coupling_size_MHz": 65.6, "highest_NQR_line_MHz": 32.8}, "Cl4": {"Vzz_1e21_V_per_m2": 15.4, "asymmetry": 0.66, "Vzz_axis": "towards a neighbouring Sn", "isotope": "35Cl", "quadrupole_coupling_size_MHz": 30.3, "highest_NQR_line_MHz": 16.2}}}, "structure": {"cell": {"a": 9.008, "b": 9.114, "c": 16.204, "beta": 94.36}, "sites": [["Sn", "4e", 0, 0.1966, 0.25], ["O", "8f", 0.0001, 0.0169, 0.3371], ["Se", "8f", 0.1597, 0.0666, 0.8684], ["Cl", "8f", 0.0102, 0.366, 0.3617], ["Cl", "8f", 0.0661, 0.2488, 0.9329], ["Cl", "8f", 0.2378, 0.0606, 0.4772], ["Cl", "8f", 0.2681, 0.1631, 0.2578]], "relaxed_in": "r²SCAN+rVV10", "starting_structure": "a calculated one from the Materials Project"}, "ground_state": {"method": "r²SCAN+rVV10", "program": "dft", "energy_above_hull_meV_per_atom": 0, "magnetic_order": "none"}, "notes_on_the_results": {"notes": ["By Löwdin's projections, Cl1's p orbital along the axis of Vzz holds 1.59 electrons, and the two across it 1.93 each on average; Cl2's p orbital along the axis of Vzz holds 1.33 electrons, and the two across it 1.93 each on average; Cl3's p orbital along the axis of Vzz holds 1.34 electrons, and the two across it 1.93 each on average. These counts move charge from anions to cations, so they compare only between sites with like neighbours, and to about 0.03 electron. In our tests such counts followed large changes of a gradient, but not always those of about 10%."]}, "run_times": {"this_property": ["r²SCAN+rVV10 single point with electric field gradients (26 atoms, 72 k-points): 19 s on 16 vCPUs (AMD EPYC).", "r²SCAN+rVV10 single point (26 atoms, 72 k-points): 32 s on 16 vCPUs (AMD EPYC).", "Together these used 14 vCPU-minutes."]}}